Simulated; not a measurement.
{"formula": "Ba2Bi2O2Te3", "space_group": "C2/m", "property": "large polarons", "method": {"name": "r²SCAN+rVV10, by Fröhlich's model and Feynman's solution of it, from the band masses, the Born charges and the vibrations at Γ, with the response to a field in r²SCAN", "program": "dft", "known_error": "In our tests on six simple semiconductors and halides, the electrons' coupling lay within 20% of the value that follows from measurements in five (listed by Devreese, arXiv:cond-mat/0004497) and was half of it in CuCl (whose measured phonon we took from memory), and holes, edges of d or f bands and compounds of Pb, Bi or Po weren't tested."}, "notes": ["Spin–orbit coupling is left out. Where an edge is made of the levels of Bi or Te, other than s levels, it can change that carrier's mass severalfold, and the other values change with the mass.", "Masses are in electron masses, at the polar phonons' energy from each band edge, and α is the Fröhlich coupling. The model leaves out short-range forces, which can trap a carrier whatever its α.", "Here k is in the reciprocal vectors of the cell that is given.", "The remaining notes are on the crystal's structure and ground state.", "Without spin–orbit coupling, the gap in r²SCAN+rVV10 of a compound of Pb, Bi or Po can be far wider than the real one, as it is in PbTe and Bi₂Te₃.", "With spin–orbit coupling a gap in r²SCAN+rVV10 is usually too narrow, so it needn't be nearer the real one than the gap without."], "caution": "Some of these results are doubtful; see the notes after them.", "structure": {"cell": {"a": 14.518, "b": 4.378, "c": 9.961, "beta": 121.57}, "sites": [["Ba", "4i", 0.1124, 0, 0.4072], ["Bi", "4i", 0.3136, 0, 0.8603], ["O", "4i", 0.3126, 0, 0.648], ["Te", "2a", 0, 0, 0], ["Te", "4i", 0.3637, 0, 0.2655]], "relaxed_in": "r²SCAN+rVV10", "starting_structure": "a calculated one, made by putting other elements into a structure from the Materials Project or the Crystallography Open Database and relaxing it with the learned potential PET-OMat"}, "values": {"electron_frohlich_coupling": null, "electron_polaron_binding_meV": null, "electron_polaron_mass_m_e": null, "hole_frohlich_coupling": null, "hole_polaron_binding_meV": null, "hole_polaron_mass_m_e": null, "mean_longitudinal_polar_phonon_meV": 20}, "ground_state": {"method": "r²SCAN+rVV10", "program": "dft", "energy_above_hull_meV_per_atom": 0, "magnetic_order": "none"}, "notes_on_the_results": {"notes": ["ε∞ is 10.43 and ε₀ is 36.8, and 1/ε∞ − 1/ε₀, as a mean over directions, is 0.0684. The longitudinal polar modes that screen most lie between 11 and 60 meV. One mean stands for them only roughly.", "Electrons, at the zone-boundary point k = (1, 0, 0): the conductivity mass is 0.28, and α uses ⟨√m⟩² = 0.53. Summed over the polar modes, α is 1.42, and with a mean phonon of 21 meV the length √(ħ/2mω) is 18.6 Å. The polaron is bound by 30.2 meV, and its mass is 0.42. With the band's anisotropy, the coupling is taken to add to the polaron's mass as α = 2.21 would in a round band. By direction and band, the masses run from about 0.11 to 6.3 or more, so one mass stands for them only roughly. None of these numbers for the electrons counts as a value, since in r²SCAN+rVV10 another valley at the zone-boundary point k = (1, 0, −0.5), or a flat stretch of the band, lies within 0.05 eV of their edge, and the model leaves that out.", "Holes, at a point near k = (0.04, 0.23, 0.46): the conductivity mass is 0.33, and α uses ⟨√m⟩² = 0.38. Summed over the polar modes, α is 1.18, and with a mean phonon of 21 meV the length √(ħ/2mω) is 22.2 Å. The polaron is bound by 24.6 meV, and its mass is 0.42. With the band's anisotropy, the coupling is taken to add to the polaron's mass as α = 1.34 would in a round band. By direction and band, the masses run from about 0.22 to 1.4 or more, so one mass stands for them only roughly. None of these numbers for the holes counts as a value, since in r²SCAN+rVV10 another valley at the zone-boundary point k = (1, 0, 0), or a flat stretch of the band, lies within 0.05 eV of their edge, and the model leaves that out."]}, "run_times": {"this_property": ["r²SCAN+rVV10 finite-difference Γ-point phonons with their ground state (9 atoms, 60 k-points): 74 s on 16 vCPUs (AMD EPYC).", "r²SCAN DFPT permittivity and Born charges with their ground state (9 atoms, 60 k-points, 270-point k-mesh for the density and further k-points of its own for the field's response): 73 s on 16 vCPUs (AMD EPYC).", "r²SCAN+rVV10 single point with band energies, 4 runs (9 atoms, 48 k-points): from 9 s (bands at 53 k-points) to 18 s (bands at 392 k-points) on 16 vCPUs (AMD EPYC), summing to 47 s.", "r²SCAN+rVV10 single point with band energies, 4 runs (9 atoms, 48 k-points): from 10 s (bands at 5 k-points) to 19 s (bands at 37 k-points) on 4 vCPUs (AMD EPYC), summing to 51 s.", "Together these used 55 vCPU-minutes."]}}